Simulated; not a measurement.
{"formula": "CaCuSi", "space_group": "Imm2", "property": "plasma frequency and Fermi velocity", "method": {"name": "r²SCAN", "program": "The DFT code and BoltzTraP2 26.3.1", "known_error": "In our tests on 28 metals, its plasma frequencies missed the measured ones by 13% in the median and were mostly too high, most of all in the magnets Fe and FeSn, at 1.7 and 2.6 times the measured."}, "notes": ["BoltzTraP2 interpolated the bands from 744 irreducible k-points. The sums over the Fermi surface are at 300 K, without spin–orbit coupling. The plasma frequency is Drude's, unscreened. All electrons are taken to have one mean free path λ, which isn't calculated. Correlations that make electrons heavier are left out."], "structure": {"cell": {"a": 4.254, "b": 21.074, "c": 7.32}, "sites": [["Ca", "2a", 0, 0, 0], ["Ca", "2b", 0, 0.5, 0.1021], ["Ca", "4d", 0, 0.1651, 0.0985], ["Ca", "4d", 0, 0.3314, 0.0031], ["Cu", "4d", 0, 0.0686, 0.3878], ["Cu", "4d", 0, 0.2271, 0.7217], ["Cu", "4d", 0, 0.3932, 0.3808], ["Si", "4d", 0, 0.1019, 0.7126], ["Si", "4d", 0, 0.2688, 0.3908], ["Si", "4d", 0, 0.4399, 0.7183]], "relaxed_in": "r²SCAN", "starting_structure": "a calculated one from the Alexandria database"}, "values": {"plasma_frequency_eV": 3.34, "rms_fermi_velocity_1e5_m_per_s": 4.92, "resistivity_times_mean_free_path_1e-16_ohm_m2": 23.4, "lowest_plasma_frequency_eV": 2.42, "highest_plasma_frequency_eV": 4.39, "resistivity_times_mean_free_path_along_best_axis_1e-16_ohm_m2": 13.3, "resistivity_times_mean_free_path_along_worst_axis_1e-16_ohm_m2": 41.3}, "ground_state": {"method": "r²SCAN", "program": "dft", "energy_above_hull_meV_per_atom": 2, "magnetic_order": "none"}, "notes_on_the_results": {"notes": ["The plasma frequency is 4.39 eV along a, 2.88 along c and 2.42 along b, with a root mean square of 3.34. On their own k-mesh, these sums have 0.32 states per eV and atom at the Fermi level.", "The resistivity times λ is 13.3 × 10⁻¹⁶ Ω m² along a, 35.1 along c and 41.3 along b, with a harmonic mean of 23.4."]}, "run_times": {"this_property": ["r²SCAN single point with band energies, 7 runs (18 atoms, 200 k-points): from 24 s (bands at 59 k-points) to 90 s (bands at 744 k-points) on 16 vCPUs (AMD EPYC), summing to 7.5 min.", "BoltzTraP2, band interpolation and Boltzmann transport, 4 runs (18 atoms, 8 bands): from 4 s (59 irreducible k-points) to 5 s (744 irreducible k-points) on 4 vCPUs (AMD EPYC), summing to 18 s.", "Together these used 2.0 vCPU-hours."]}}